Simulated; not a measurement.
{"formula": "C11H11N3O", "space_group": "P2_1", "property": "electric field gradients and quadrupole couplings", "method": {"name": "r²SCAN+rVV10", "program": "dft", "known_error": "In our tests on 74 crystals, 83 quadrupole couplings of various elements lay typically 10% from the measured ones, and within 25% four times in five, though small ones can be far off."}, "notes": ["The gradients are for atoms at rest. Vzz is the tensor's principal value of largest size. A coupling is the size of eQVzz/h, for the isotope's tabulated quadrupole moment Q (Stone, IAEA, INDC(NDS)-0833, 2021). A site's number counts its element's sites in the structure's order.", "Our tests had no ²H, and no ¹⁴N in a molecule. Where water or a CH₃, NH₃ or NH₄ group turns, a measured coupling is an average, and can be far smaller.", "The remaining notes are on the crystal's structure and ground state.", "In a crystal of molecules, the gap in r²SCAN+rVV10 was typically 35 to 45% narrower than by G₀W₀ in our tests."], "caution": "Some of these results are doubtful; see the notes after them.", "values": {"sites": {"C1": {"Vzz_1e21_V_per_m2": 1.01, "asymmetry": 0.21}, "C2": {"Vzz_1e21_V_per_m2": 2.03, "asymmetry": 0.66}, "C3": {"Vzz_1e21_V_per_m2": -1.4, "asymmetry": 0.96}, "C4": {"Vzz_1e21_V_per_m2": 3.69, "asymmetry": 0.28}, "C5": {"Vzz_1e21_V_per_m2": 3.13, "asymmetry": 0.12}, "C6": {"Vzz_1e21_V_per_m2": 3.11, "asymmetry": 0.13}, "C7": {"Vzz_1e21_V_per_m2": 2.56, "asymmetry": 0.32}, "C8": {"Vzz_1e21_V_per_m2": 1.94, "asymmetry": 0.28}, "C9": {"Vzz_1e21_V_per_m2": 1.96, "asymmetry": 0.3}, "C10": {"Vzz_1e21_V_per_m2": 2.77, "asymmetry": 0.94}, "C11": {"Vzz_1e21_V_per_m2": -2.99, "asymmetry": 0.88}, "H1": {"Vzz_1e21_V_per_m2": 2.8, "asymmetry": 0.05, "isotope": "2H", "quadrupole_coupling_size_MHz": 0.193, "highest_NQR_line_MHz": 0.148}, "H2": {"Vzz_1e21_V_per_m2": 2.76, "asymmetry": 0.03, "isotope": "2H", "quadrupole_coupling_size_MHz": 0.19, "highest_NQR_line_MHz": 0.145}, "H3": {"Vzz_1e21_V_per_m2": 2.89, "asymmetry": 0.06, "isotope": "2H", "quadrupole_coupling_size_MHz": 0.2, "highest_NQR_line_MHz": 0.153}, "H4": {"Vzz_1e21_V_per_m2": 2.82, "asymmetry": 0.04, "isotope": "2H", "quadrupole_coupling_size_MHz": 0.195, "highest_NQR_line_MHz": 0.148}, "H5": {"Vzz_1e21_V_per_m2": 2.91, "asymmetry": 0.06, "isotope": "2H", "quadrupole_coupling_size_MHz": 0.201, "highest_NQR_line_MHz": 0.154}, "H6": {"Vzz_1e21_V_per_m2": 2.78, "asymmetry": 0.08, "isotope": "2H", "quadrupole_coupling_size_MHz": 0.192, "highest_NQR_line_MHz": 0.148}, "H7": {"Vzz_1e21_V_per_m2": 2.92, "asymmetry": 0.07, "isotope": "2H", "quadrupole_coupling_size_MHz": 0.202, "highest_NQR_line_MHz": 0.155}, "H8": {"Vzz_1e21_V_per_m2": 2.51, "asymmetry": 0.21, "isotope": "2H", "quadrupole_coupling_size_MHz": 0.173, "highest_NQR_line_MHz": 0.139}, "H9": {"Vzz_1e21_V_per_m2": 2.82, "asymmetry": 0.09, "isotope": "2H", "quadrupole_coupling_size_MHz": 0.195, "highest_NQR_line_MHz": 0.15}, "H10": {"Vzz_1e21_V_per_m2": 3.78, "asymmetry": 0.18, "isotope": "2H", "quadrupole_coupling_size_MHz": 0.261, "highest_NQR_line_MHz": 0.207}, "H11": {"Vzz_1e21_V_per_m2": 3.46, "asymmetry": 0.19, "isotope": "2H", "quadrupole_coupling_size_MHz": 0.239, "highest_NQR_line_MHz": 0.191}, "O": {"Vzz_1e21_V_per_m2": -12.5, "asymmetry": 0.84, "isotope": "17O", "quadrupole_coupling_size_MHz": 7.71, "highest_NQR_line_MHz": 2.09}, "N1": {"Vzz_1e21_V_per_m2": -10.8, "asymmetry": 0.31, "Vzz_axis": "at 44° to its shortest bond (to C)", "isotope": "14N", "quadrupole_coupling_size_MHz": 5.34, "highest_NQR_line_MHz": 4.42}, "N2": {"Vzz_1e21_V_per_m2": 5.66, "asymmetry": 0.88, "Vzz_axis": "towards a neighbouring N", "isotope": "14N", "quadrupole_coupling_size_MHz": 2.8, "highest_NQR_line_MHz": 2.71}, "N3": {"Vzz_1e21_V_per_m2": -9.01, "asymmetry": 0.19, "Vzz_axis": "at 81° to the line to its nearest atom, an H", "isotope": "14N", "quadrupole_coupling_size_MHz": 4.45, "highest_NQR_line_MHz": 3.55}}}, "structure": {"cell": {"a": 7.883, "b": 7.318, "c": 8.233, "beta": 94.74}, "sites": [["C", "2a", 0.0299, 0, 0.1927], ["C", "2a", 0.0615, 0.8327, 0.7661], ["C", "2a", 0.091, 0.3788, 0.3416], ["C", "2a", 0.0948, 0.653, 0.833], ["C", "2a", 0.1532, 0.2639, 0.4689], ["C", "2a", 0.1707, 0.5487, 0.3277], ["C", "2a", 0.2428, 0.6267, 0.9284], ["C", "2a", 0.2887, 0.3158, 0.5761], ["C", "2a", 0.3068, 0.6023, 0.4339], ["C", "2a", 0.3606, 0.7722, 0.9621], ["C", "2a", 0.3689, 0.4853, 0.5606], ["H", "2a", -0.0018, 0.3946, 0.8991], ["H", "2a", 0.0225, 0.9364, 0.3119], ["H", "2a", 0.092, 0.1347, 0.4901], ["H", "2a", 0.1602, 0.0482, 0.1872], ["H", "2a", 0.1221, 0.6408, 0.2321], ["H", "2a", 0.2754, 0.4946, 0.9817], ["H", "2a", 0.3317, 0.2262, 0.6756], ["H", "2a", 0.3876, 0.0493, 0.9169], ["H", "2a", 0.3635, 0.7359, 0.4207], ["H", "2a", 0.4494, 0.159, 0.3351], ["H", "2a", 0.4839, -0.0369, 0.2259], ["O", "2a", 0.5003, 0.7617, 0.0469], ["N", "2a", 0.1673, 0.9693, 0.8007], ["N", "2a", 0.3093, 0.9366, 0.8957], ["N", "2a", 0.5065, 0.5298, 0.6659]], "relaxed_in": "r²SCAN+rVV10", "starting_structure": "a measured one from the Crystallography Open Database"}, "ground_state": {"method": "r²SCAN+rVV10", "program": "dft", "energy_above_hull_meV_per_atom": 193, "magnetic_order": "none"}, "notes_on_the_results": {"notes": ["By Löwdin's projections, N1's p orbital along the axis of Vzz holds 1.58 electrons, and the two across it 1.08 each on average; N2's p orbital along the axis of Vzz holds 1.08 electrons, and the two across it 1.40 each on average; N3's p orbital along the axis of Vzz holds 1.72 electrons, and the two across it 1.27 each on average. These counts move charge from anions to cations, so they compare only between sites with like neighbours, and to about 0.03 electron. In our tests such counts followed large changes of a gradient, but not always those of about 10%.", "Where the asymmetry is near 1, Vzz's sign and axis say little.", "The remaining notes are on the crystal's structure and ground state.", "Its volume ends 7% smaller and its cell's c ends 8% shorter than in the measured structure from which it began. The calculation leaves out thermal and zero-point expansion."]}, "run_times": {"this_property": ["r²SCAN+rVV10 single point with electric field gradients (52 atoms, 90 k-points): 26 s on 16 vCPUs (AMD EPYC).", "r²SCAN+rVV10 single point (52 atoms, 90 k-points): 36 s on 16 vCPUs (AMD EPYC).", "Together these used 17 vCPU-minutes."]}}